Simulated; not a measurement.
{"formula": "Pt5Cu3", "space_group": "Cmmm", "property": "plasma frequency and Fermi velocity", "method": {"name": "r²SCAN", "program": "The DFT code and BoltzTraP2 26.3.1", "known_error": "In our tests on 28 metals, its plasma frequencies missed the measured ones by 13% in the median and were mostly too high, most of all in the magnets Fe and FeSn, at 1.7 and 2.6 times the measured."}, "notes": ["BoltzTraP2 interpolated the bands from 1969 irreducible k-points. The sums over the Fermi surface are at 300 K, without spin–orbit coupling. The plasma frequency is Drude's, unscreened. All electrons are taken to have one mean free path λ, which isn't calculated. Correlations that make electrons heavier are left out."], "caution": "The crystal's structure or ground state is in some doubt; see the notes after the results.", "structure": {"cell": {"a": 7.462, "b": 7.803, "c": 3.844}, "sites": [["Pt", "2a", 0, 0, 0], ["Pt", "4e", 0.25, 0.25, 0], ["Pt", "4h", 0.2597, 0, 0.5], ["Cu", "2b", 0.5, 0, 0], ["Cu", "4j", 0, 0.2486, 0.5]], "relaxed_in": "r²SCAN", "starting_structure": "a calculated one from the Alexandria database"}, "values": {"plasma_frequency_eV": 5.32, "rms_fermi_velocity_1e5_m_per_s": 4.54, "resistivity_times_mean_free_path_1e-16_ohm_m2": 9.09, "lowest_plasma_frequency_eV": 5.07, "highest_plasma_frequency_eV": 5.44, "resistivity_times_mean_free_path_along_best_axis_1e-16_ohm_m2": 8.58, "resistivity_times_mean_free_path_along_worst_axis_1e-16_ohm_m2": 9.84}, "ground_state": {"method": "r²SCAN", "program": "dft", "energy_above_hull_meV_per_atom": 27, "magnetic_order": "none"}, "notes_on_the_results": {"notes": ["The plasma frequency is 5.44 eV along c, 5.43 along b and 5.07 along a, with a root mean square of 5.32. On their own k-mesh, these sums have 0.73 states per eV and atom at the Fermi level.", "The resistivity times λ is 8.58 × 10⁻¹⁶ Ω m² along b, 8.94 along c and 9.84 along a, with a harmonic mean of 9.09.", "The remaining notes are on the crystal's structure and ground state.", "Another structure of this formula, one from Alexandria in space group R-3m, lies 25 meV per atom below the crystal."]}, "run_times": {"this_property": ["r²SCAN single point with band energies (8 atoms, 384 k-points, bands at 124 k-points): 38 s on 4 vCPUs (Intel Xeon).", "r²SCAN single point with band energies, 7 runs (8 atoms, 384 k-points): from 7 s (bands at 283 k-points) to 28 s (bands at 778 k-points) on 16 vCPUs, summing to 1.9 min.", "BoltzTraP2, band interpolation and Boltzmann transport, 4 runs (8 atoms): from 12 s (9 bands, 124 irreducible k-points) to 38 s (10 bands, 1,969 irreducible k-points) on 4 vCPUs (AMD EPYC), summing to 81 s.", "Together these used 38 vCPU-minutes."]}}